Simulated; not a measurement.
{"formula": "Rb2Al2Sb2O7", "space_group": "P-3m1", "property": "elastic stiffness", "method": {"name": "r²SCAN, from the stresses under strains of about 1% with the atoms relaxed, at 0 K", "program": "dft", "known_error": "In our tests of r²SCAN on semiconductors and insulators without moments, the bulk modulus was typically 6% from the measured one (167 crystals), and the shear modulus 4%, mostly too high (57)."}, "notes": ["The constants are the independent ones, in Voigt's notation, with x along a and y in the plane of a and b.", "The first three moduli are a polycrystal's, as Hill's means of Reuss's and Voigt's bounds, and they give the sound speeds and the Debye temperature. The hydrostatic bulk modulus is a single crystal's, in the limit of zero pressure. The minimum conductivity is Cahill's estimate of what vibrations alone would carry in the same solid fully disordered, at high temperature, and isn't the crystal's.", "An elastically stable crystal can still have unstable vibrations.", "The values leave out spin–orbit coupling.", "The remaining notes are on the crystal's structure and ground state.", "The gap in r²SCAN is typically 20 to 30% too narrow, by our tests."], "caution": "Some of these results are doubtful; see the notes after them.", "values": {"bulk_modulus_GPa": 50.9, "shear_modulus_GPa": 26.2, "young_modulus_GPa": 67.1, "poisson_ratio": 0.28, "elastically_stable": true, "elastic_constants_GPa": {"C11": 143, "C12": 55.3, "C13": 16.8, "C33": 57.1, "C44": 13.0, "C14": -2.1}, "density_g_per_cm3": 4.1, "hydrostatic_bulk_modulus_GPa": 43.8, "bulk_modulus_bounds_GPa": [43.8, 58.0], "shear_modulus_bounds_GPa": [21.4, 31.0], "universal_anisotropy_index": 2.6, "bulk_over_shear_modulus": 1.94, "young_moduli_along_x_y_z_GPa": [120, 120, 54.3], "linear_compressibilities_along_x_y_z_per_TPa": [3.74, 3.74, 15.3], "longitudinal_sound_speed_km_per_s": 4.58, "transverse_sound_speed_km_per_s": 2.53, "mean_sound_speed_km_per_s": 2.82, "debye_temperature_K": 320, "minimum_lattice_thermal_conductivity_W_per_m_K": 0.78}, "structure": {"cell": {"a": 5.686, "c": 8.399}, "sites": [["Rb", "2d", "1/3", "2/3", 0.4071], ["Al", "2c", 0, 0, 0.2037], ["Sb", "2d", "1/3", "2/3", 0.848], ["O", "1a", 0, 0, 0], ["O", "6i", 0.1679, 0.8321, 0.7202]], "relaxed_in": "r²SCAN", "starting_structure": "a calculated one from the Materials Project"}, "ground_state": {"method": "r²SCAN", "program": "dft", "energy_above_hull_meV_per_atom": 0, "magnetic_order": "none"}, "notes_on_the_results": {"notes": ["The crystal is so anisotropic that its polycrystal's shear modulus, and what follows from that, is only a rough guide."]}, "run_times": {"this_property": ["r²SCAN relaxation in a fixed cell for the elastic constants, 5 runs (13 atoms, 100 k-points): from 6 s (2 steps) to 14 s (4 steps) on 16 vCPUs (AMD EPYC), summing to 58 s."]}}